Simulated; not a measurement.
{"formula": "Zn(OH)2", "space_group": "P2_12_12_1", "property": "elastic stiffness", "method": {"name": "r²SCAN, from the stresses under strains of about 1% with the atoms relaxed, at 0 K", "program": "dft", "known_error": "In our tests of r²SCAN on semiconductors and insulators without moments, the bulk modulus was typically 6% from the measured one (167 crystals), and the shear modulus 4%, mostly too high (57)."}, "notes": ["The constants are the independent ones, in Voigt's notation, with x along a and y in the plane of a and b.", "The first three moduli are a polycrystal's, as Hill's means of Reuss's and Voigt's bounds, and they give the sound speeds and the Debye temperature. The hydrostatic bulk modulus is a single crystal's, in the limit of zero pressure. The minimum conductivity is Cahill's estimate of what vibrations alone would carry in the same solid fully disordered, at high temperature, and isn't the crystal's.", "An elastically stable crystal can still have unstable vibrations.", "The remaining notes are on the crystal's structure and ground state.", "The gap in r²SCAN is typically 20 to 30% too narrow, by our tests."], "caution": "The crystal's structure or ground state is in some doubt; see the notes after the results.", "structure": {"cell": {"a": 4.834, "b": 5.075, "c": 8.533}, "sites": [["Zn", "4a", 0.0717, 0.1471, 0.1238], ["O", "4a", 0.1155, 0.6176, 0.5789], ["O", "4a", 0.1759, 0.8175, 0.2238], ["H", "4a", 0.0325, 0.1391, 0.8427], ["H", "4a", 0.2487, 0.68, 0.1537]], "relaxed_in": "r²SCAN", "starting_structure": "a measured one, of the deuterated compound, from the Crystallography Open Database"}, "values": {"bulk_modulus_GPa": 45.6, "shear_modulus_GPa": 17.1, "young_modulus_GPa": 45.5, "poisson_ratio": 0.33, "elastically_stable": true, "elastic_constants_GPa": {"C11": 58.7, "C12": 31.8, "C13": 34.6, "C22": 73.5, "C23": 41.2, "C33": 66.4, "C44": 16.5, "C55": 26.3, "C66": 14.6}, "density_g_per_cm3": 3.15, "hydrostatic_bulk_modulus_GPa": 45.1, "bulk_modulus_bounds_GPa": [45.1, 46.0], "shear_modulus_bounds_GPa": [16.6, 17.5], "universal_anisotropy_index": 0.32, "bulk_over_shear_modulus": 2.67, "young_moduli_along_x_y_z_GPa": [38.4, 45.3, 37.0], "linear_compressibilities_along_x_y_z_per_TPa": [10.3, 5.69, 6.15], "longitudinal_sound_speed_km_per_s": 4.65, "transverse_sound_speed_km_per_s": 2.33, "mean_sound_speed_km_per_s": 2.61, "debye_temperature_K": 355, "minimum_lattice_thermal_conductivity_W_per_m_K": 1.1}, "measured": ["Measured: density 3.053 g/cm³ (ε).", "Measured: density 3.05 g/cm³ (288 to 298 K)."], "ground_state": {"method": "r²SCAN", "program": "dft", "energy_above_hull_meV_per_atom": 0, "magnetic_order": "none"}, "notes_on_the_results": {"notes": ["The remaining notes are on the crystal's structure and ground state.", "Only estimates put some other structures of this formula higher, so one may still be lower. They rest partly on a stored DFT result in the DFT code's r²SCAN+rVV10, shifted by a fit to the scale of the DFT code's r²SCAN, and partly on structures that a learned potential relaxed, and DFT didn't."]}, "run_times": {"this_property": ["r²SCAN relaxation in a fixed cell for the elastic constants, 7 runs (20 atoms, 90 k-points): from 8 s (2 steps) to 20 s (5 steps) on 16 vCPUs (AMD EPYC), summing to 1.9 min."]}}